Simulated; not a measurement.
{"formula": "Mn2Rh9Ir", "space_group": "P4/mmm", "property": "relaxed structure and formation energy", "method": {"name": "r²SCAN", "program": "dft", "known_error": "On magnetic metals in our tests, it missed measured formation enthalpies by 0.08 eV per atom and volumes by 2% on average. Its competing phases and elements may have used any of our builds. Put on one zero, their energies agreed within 0.13 meV per atom in nine of ten, but about one magnetic run in fifty ended in another state."}, "notes": ["A learned potential took the relaxation's first steps, and DFT finished it. No distortion of lower symmetry was looked for, except any that an order of spins or orbitals brings, so the crystal may be unstable against one.", "The values with spin–orbit coupling rest on a further run, with no atom moved and the spins started along c. All the others leave it out.", "The hull is built from a list of measured and predicted phases of these elements, in the same method. Most of those were relaxed by a learned potential and then loosely by DFT, which in a few left the potential's cell as it was.", "In our tests the cohesive energies of 22 transition metals missed by 0.4 eV per atom on average, and a compound carries its elements' errors in proportion.", "The states at the Fermi level are averaged over about 0.1 eV.", "A label such as Rh1 counts that element's sites, in the structure's order.", "The formation energy is relative to antiferromagnetic δ-Mn (lower in r²SCAN than its usual form), fcc Rh and fcc Ir.", "Our list of phases has no other structure of this formula, so none was compared.", "r²SCAN can give a metal moments that are too large, or that the real one lacks, and can choose the wrong order."], "structure": {"cell": {"a": 3.797, "c": 11.456}, "sites": [["Mn", "2g", 0, 0, 0.3352], ["Rh", "1c", 0.5, 0.5, 0], ["Rh", "2e", 0, 0.5, 0.5], ["Rh", "2h", 0.5, 0.5, 0.3332], ["Rh", "4i", 0, 0.5, 0.165], ["Ir", "1a", 0, 0, 0]], "relaxed_in": "r²SCAN", "before_relaxation": {"source": "a calculated one from the Alexandria database", "space_group": "P4/mmm", "cell": {"a": 3.824, "c": 11.498}, "sites": [["Mn", "2g", 0, 0, 0.3374], ["Rh", "1c", 0.5, 0.5, 0], ["Rh", "2e", 0, 0.5, 0.5], ["Rh", "2h", 0.5, 0.5, 0.3332], ["Rh", "4i", 0, 0.5, 0.167], ["Ir", "1a", 0, 0, 0]]}}, "values": {"formation_energy_eV_per_atom": -0.154, "energy_above_hull_meV_per_atom": 14, "cohesive_energy_eV_per_atom": 5.37, "band_gap_eV": 0.0, "states_at_fermi_level_per_eV_per_atom": 1.0, "unenhanced_sommerfeld_coefficient_mJ_per_K2_per_mol_of_atoms": 2.36, "density_g_per_cm3": 12.35, "volume_Å3_per_atom": 13.76, "magnetic_order": "antiferromagnetic", "kind_of_order_is_decided_in_this_method": true, "net_moment_μB_per_formula_unit": 0.0, "formation_energy_with_spin_orbit_eV_per_atom": -0.156, "band_gap_with_spin_orbit_eV": 0.0, "states_at_fermi_level_with_spin_orbit_per_eV_per_atom": 0.99, "dimensions_of_bonding": 3, "is_polar": false, "nearest_neighbours_Å": {"Mn–Rh": 2.68, "Rh–Ir": 2.68, "Rh–Rh": 2.68}, "neighbours": {"Mn": "12 Rh (4 at 2.68, 4 at 2.69 and 4 at 2.72 Å) [cuboctahedron]", "Rh1": "8 Rh at 2.68 Å and 4 Ir at 2.69 Å [cuboctahedron]", "Rh2": "4 Mn at 2.68 Å and 8 Rh at 2.69 Å [cuboctahedron]", "Rh3": "4 Mn at 2.69 Å and 8 Rh (4 at 2.69 and 4 at 2.71 Å) [cuboctahedron]", "Rh4": "8 Rh (2 at 2.68, 4 at 2.69 and 2 at 2.71 Å), 2 Ir at 2.68 Å and 2 Mn at 2.72 Å [cuboctahedron]", "Ir": "12 Rh (8 at 2.68 and 4 at 2.69 Å) [cuboctahedron]"}, "shortest_distances_of_other_pairs_Å": {"Mn–Mn": 3.78, "Ir–Ir": 3.8, "Mn–Ir": 3.84}, "lowest_mixture_of_other_formulas": [{"formula": "MnRh7", "space_group": "Fm-3m", "share_of_atoms": 0.815, "formation_energy_eV_per_atom": -0.129, "structure_is_by_analogy": true}, {"formula": "MnIr", "space_group": "P4/mmm", "share_of_atoms": 0.13, "formation_energy_eV_per_atom": -0.471, "structure_is_by_analogy": true}, {"formula": "Rh2Ir", "space_group": "Immm", "share_of_atoms": 0.056, "formation_energy_eV_per_atom": -0.025, "structure_is_from": "Alexandria"}], "energy_above_that_mixture_meV_per_atom": 14}, "run_times": {"relaxation_and_ground_state": ["The learned potential PET-OMat, first guess at the structure, which DFT may not use (12 atoms): 9 s on 4 vCPUs (AMD EPYC).", "r²SCAN single point, 3 runs (12 atoms, spin-polarised): from 23 s (50 k-points) to 47 s (256 k-points, light settings) on 4 vCPUs (Intel Xeon), summing to 96 s.", "r²SCAN single point, 12 runs (spin-polarised): from 10 s to 64 s (both of those: 24 atoms, 128 k-points, light settings) on 16 vCPUs, summing to 4.5 min.", "r²SCAN relaxation, 3 runs (12 atoms, spin-polarised): from 17 s (486 k-points, 4 steps) to 24 s (256 k-points, 5 steps) on 16 vCPUs, summing to 64 s.", "r²SCAN single point with band energies (12 atoms, 486 k-points, bands at 126 k-points, spin-polarised): 29 s on 16 vCPUs (AMD EPYC).", "r²SCAN single point with density of states (12 atoms, 128 k-points, 1,024-point k-mesh for the density of states, spin-polarised): 20 s on 16 vCPUs (AMD EPYC).", "r²SCAN+SOC single point with density of states (12 atoms, 128 k-points, 1,024-point k-mesh for the density of states): 45 s on 16 vCPUs (AMD EPYC).", "Together these used 2.0 vCPU-hours."]}}